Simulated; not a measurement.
{"formula": "YGa5Al", "space_group": "P4/mmm", "property": "relaxed structure and formation energy", "method": {"name": "r²SCAN", "program": "dft", "known_error": "On alloys and other crystals with few anions or none in our tests, it missed measured formation enthalpies by 0.05 eV per atom and volumes by 1.5% on average. Its competing phases and elements may have used any of our builds. Put on one zero, their energies agreed within 0.13 meV per atom in nine of ten, but about one magnetic run in fifty ended in another state."}, "notes": ["A learned potential took the relaxation's first steps, and DFT finished it. No distortion of lower symmetry was looked for, except any that an order of spins or orbitals brings, so the crystal may be unstable against one.", "The hull is built from a list of measured and predicted phases of these elements, in the same method. Most of those were relaxed by a learned potential and then loosely by DFT, which in a few left the potential's cell as it was.", "In our tests the cohesive energies of 22 transition metals missed by 0.4 eV per atom on average, and a compound carries its elements' errors in proportion.", "The states at the Fermi level are averaged over about 0.1 eV.", "A label such as Ga1 counts that element's sites, in the structure's order.", "The formation energy is relative to hcp Y (ferromagnetic in r²SCAN, unlike the real metal; the moments lower that metal by about 40 meV per Y atom), α-Ga and fcc Al.", "Our list of phases has no other structure of this formula, so none was compared."], "structure": {"cell": {"a": 4.092, "c": 8.018}, "sites": [["Y", "1a", 0, 0, 0], ["Ga", "1c", 0.5, 0.5, 0], ["Ga", "4i", 0, 0.5, 0.2855], ["Al", "1d", 0.5, 0.5, 0.5]], "relaxed_in": "r²SCAN", "before_relaxation": {"source": "a calculated one from the Alexandria database", "space_group": "P4/mmm", "cell": {"a": 4.146, "c": 8.029}, "sites": [["Y", "1a", 0, 0, 0], ["Ga", "1c", 0.5, 0.5, 0], ["Ga", "4i", 0, 0.5, 0.286], ["Al", "1d", 0.5, 0.5, 0.5]]}}, "values": {"formation_energy_eV_per_atom": -0.223, "energy_above_hull_meV_per_atom": 120, "cohesive_energy_eV_per_atom": 3.35, "band_gap_eV": 0.0, "states_at_fermi_level_per_eV_per_atom": 0.35, "unenhanced_sommerfeld_coefficient_mJ_per_K2_per_mol_of_atoms": 0.82, "density_g_per_cm3": 5.74, "volume_Å3_per_atom": 19.18, "magnetic_order": "none", "dimensions_of_bonding": 3, "is_polar": false, "nearest_neighbours_Å": {"Ga–Al": 2.67, "Y–Ga": 2.89}, "neighbours": {"Y": "12 Ga (4 at 2.89 and 8 at 3.07 Å) [cuboctahedron]", "Ga1": "4 Y at 2.89 Å and 8 Ga at 3.07 Å [cuboctahedron]", "Ga2": "2 Al at 2.67 Å, 6 Ga (4 at 2.89 and 2 at 3.07 Å) and 2 Y at 3.07 Å", "Al": "8 Ga at 2.67 Å [cube]"}, "lowest_mixture_of_other_formulas": [{"formula": "YGa6", "space_group": "P4/nbm", "share_of_atoms": 0.7, "formation_energy_eV_per_atom": -0.345, "structure_is_from": "the Materials Project"}, {"formula": "Y3Ga8", "space_group": "C2/m", "share_of_atoms": 0.157, "formation_energy_eV_per_atom": -0.64, "structure_is_by_analogy": true}, {"formula": "Al", "share_of_atoms": 0.143}], "energy_above_that_mixture_meV_per_atom": 120}, "notes_on_the_results": {"notes": ["No moments survive from a start with parallel spins."]}, "run_times": {"relaxation_and_ground_state": ["The learned potential PET-MAD, first guess at the structure, which DFT may not use (7 atoms): 11 s on 4 vCPUs (AMD EPYC).", "r²SCAN single point, 4 runs (7 atoms): from 9 s (216 k-points, spin-polarised, light settings) to 18 s (64 k-points, spin-polarised) on 4 vCPUs (Intel Xeon), summing to 50 s.", "r²SCAN relaxation (7 atoms, 294 k-points, 4 steps): 17 s on 4 vCPUs (Intel Xeon).", "r²SCAN relaxation (7 atoms, 648 k-points, 6 steps): 7 s on 16 vCPUs (Intel Xeon).", "r²SCAN single point with band energies (7 atoms, 384 k-points, bands at 160 k-points): 14 s on 4 vCPUs (Intel Xeon).", "Together these used 8.0 vCPU-minutes."]}}